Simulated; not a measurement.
{"formula": "La6FeGa2", "space_group": "P-62m", "property": "plasma frequency and Fermi velocity", "method": {"name": "r²SCAN", "program": "The DFT code and BoltzTraP2 26.3.1", "known_error": "In our tests on 28 metals, its plasma frequencies missed the measured ones by 13% in the median and were mostly too high, most of all in the magnets Fe and FeSn, at 1.7 and 2.6 times the measured."}, "notes": ["BoltzTraP2 interpolated the bands from 1269 irreducible k-points. The sums over the Fermi surface are at 300 K, without spin–orbit coupling. The plasma frequency is Drude's, unscreened. All electrons are taken to have one mean free path λ, which isn't calculated. Correlations that make electrons heavier are left out.", "These are the figures of the magnetic order that is given, and can change much with that order.", "The remaining notes are on the crystal's structure and ground state.", "r²SCAN puts the magnetic metals Cr, Fe and Co too low in energy beside many of their compounds, so one that has been made can seem unstable, most of all where that element is among its competing phases.", "r²SCAN can give a metal moments that are too large, or that the real one lacks, and can choose the wrong order."], "caution": "The crystal's structure or ground state is in some doubt; see the notes after the results.", "structure": {"cell": {"a": 8.126, "c": 4.64}, "sites": [["La", "3f", 0.42, 0, 0], ["La", "3g", 0.7625, 0, 0.5], ["Fe", "1a", 0, 0, 0], ["Ga", "2d", "1/3", "2/3", 0.5]], "relaxed_in": "r²SCAN", "starting_structure": "a calculated one from the Alexandria database"}, "values": {"plasma_frequency_eV": 1.59, "rms_fermi_velocity_1e5_m_per_s": 2.04, "resistivity_times_mean_free_path_1e-16_ohm_m2": 43.6, "lowest_plasma_frequency_eV": 1.45, "highest_plasma_frequency_eV": 1.84, "resistivity_times_mean_free_path_along_best_axis_1e-16_ohm_m2": 36.8, "resistivity_times_mean_free_path_along_worst_axis_1e-16_ohm_m2": 48.0}, "ground_state": {"method": "r²SCAN", "program": "dft", "energy_above_hull_meV_per_atom": 56, "magnetic_order": "antiferromagnetic"}, "notes_on_the_results": {"notes": ["The plasma frequency is 1.45 eV in the ab plane and 1.84 along c, with a root mean square of 1.59. On their own k-mesh, these sums have 0.68 states per eV and atom at the Fermi level.", "The resistivity times λ is 48.0 × 10⁻¹⁶ Ω m² in the ab plane and 36.8 along c, with a harmonic mean of 43.6.", "The remaining notes are on the crystal's structure and ground state.", "The crystal's relaxation moved far from the starting structure.", "A non-collinear magnetic order, of which none was calculated, is likely to be lower.", "In its magnetic order, a distortion shifts atoms by up to 0.02 Å, which is averaged out in the structure that is given."]}, "run_times": {"this_property": ["r²SCAN single point with band energies, 11 runs (18 atoms, 180 k-points, spin-polarised): from 85 s (bands at 33 k-points) to 13 min (bands at 320 k-points) on 16 vCPUs, summing to 55 min.", "BoltzTraP2, band interpolation and Boltzmann transport, 5 runs (18 atoms, 24 bands): from 5 s (33 irreducible k-points) to 17 s (1,269 irreducible k-points) on 4 vCPUs (AMD EPYC), summing to 40 s.", "Together these used 15 vCPU-hours."]}}